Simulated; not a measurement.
{"formula": "HgZnS2", "space_group": "P-4m2", "property": "point defect", "of": {"defect": "S on Hg's site"}, "method": {"name": "r²SCAN supercell at one k-point, searched from several starting structures in PBEsol, corrected for its size, and set against HSE06's band edges", "program": "VASP 6.6.1, with our DFT code for the band edges and the permittivity, and pydefect 0.10.1 for the correction"}, "notes": ["Charges from +4 to −2 were calculated, in a supercell of 48 atoms whose images lie 10.6 Å apart. There, at one mean-value k-point, away from Γ, VASP relaxed 24 defect structures with PBEsol, and then, with r²SCAN, the best at each charge that the defect held. A relaxation stops, often at its first step in the second functional, once it is predicted to gain under 4 meV more in the first or 8 meV in the second, and that gain is counted. One that runs out of steps may have up to 50 meV left. The size correction (after Kumagai and Oba) uses a static permittivity of 11.9 to 17.4 by axis."], "caution": "Some of these results are doubtful; see the notes after them.", "structure": {"cell": {"a": 3.963, "c": 5.744}, "sites": [["Hg", "1a", 0, 0, 0], ["Zn", "1c", 0.5, 0.5, 0.5], ["S", "2g", 0, 0.5, 0.28]], "relaxed_in": "r²SCAN", "starting_structure": "a calculated one from the Open Quantum Materials Database"}, "values": {"host_band_gap_eV": 1.54, "stable_charges": [2, 1, 0, -2], "transition_levels": [{"charges": "+2/+1", "above_valence_band_eV": 0.03, "below_conduction_band_eV": 1.5}, {"charges": "+1/0", "above_valence_band_eV": 0.47, "below_conduction_band_eV": 1.06}, {"charges": "0/-2", "above_valence_band_eV": 1.43, "below_conduction_band_eV": 0.1}], "formation_energy_with_fermi_level_at_valence_band_top_eV": {"+2": 1.01, "+1": 1.04, "0": 1.51, "-1": 3.22, "-2": 4.38}, "formation_energy_with_fermi_level_in_mid_gap_eV": 1.51, "growth_for_these_energies": {"favours_the_defect": "most", "chemical_potentials_from_elements_at_0_K_eV": {"S": 0.0, "Hg": -0.48}, "in_equilibrium_with": ["the phases into which the crystal would decompose, in its place", "elemental S", "solid HgS from the Materials Project"]}, "opposite_growth": {"chemical_potentials_from_elements_at_0_K_eV": {"S": -0.48, "Hg": 0.0}, "in_equilibrium_with": ["the phases into which the crystal would decompose, in its place", "elemental Hg", "solid HgS from the Materials Project"], "adds_to_formation_energy_eV": 0.96}, "unpaired_electrons": {"+2": 0, "+1": 1, "0": 0, "-2": 0}, "capture_of_a_carrier": {"charge_before": 1, "captures": "electron", "zero_phonon_line_eV": 1.06, "relaxation_energy_eV": 0.3, "mean_phonon_energy_meV": 25, "huang_rhys_factor": null, "classical_barrier_to_nonradiative_capture_eV": 0.48, "emission_peak_if_radiative_eV": 0.76, "emission_width_at_300_K_eV": 0.31}}, "ground_state": {"method": "r²SCAN", "program": "our DFT code", "energy_above_hull_meV_per_atom": 34, "magnetic_order": "none"}, "notes_on_the_results": {"notes": ["Aligned by the mean electrostatic potential, HSE06's valence-band top lies 0.38 eV below r²SCAN's, and its conduction-band bottom 0.24 eV above r²SCAN's, whose gap is 0.91 eV with the supercell's settings. These values leave out spin–orbit coupling, which narrows the ground state's gap by 0.02 eV. Unless it is said below, a deep level stays put while those edges move, so its depth changes by that edge's shift.", "The level (0/−2) takes more than one electron at once (negative U), and there the charge −1 lies 0.27 eV higher.", "At a charge of +2, it has 2 S at 2.05 Å, where Hg had 4 S at 2.55 Å (of which 2 S are now 2.94 to 2.96 Å away), and lies 0.6 Å off the site. At a charge of +1, with one unpaired electron and 62% of the atoms' spin on three S, it has 2 S at 2.07 Å, where Hg had 4 S at 2.55 Å (of which 2 S are now 3.05 Å away), and lies 0.7 Å off the site. At a charge of 0, it has 2 S at 2.10 Å, where Hg had 4 S at 2.55 Å (of which 2 S are now 3.06 to 3.28 Å away), and lies 0.8 Å off the site. At a charge of −2, it has 1 S at 2.05 Å and 1 Hg at 2.46 Å, where Hg had 4 S at 2.55 Å (of which 3 S are now 3.22 to 3.33 Å away), and lies 1.6 Å off the site, and one S atom has moved 0.9 Å away from the defect's site.", "These energies put the crystal 34 meV per atom above its competing phases of other formulas, so it is taken as level with them, which narrows the chemical potentials' range or fixes them.", "At a charge of +1 the defect can capture an electron from the conduction-band bottom, which frees 1.06 eV. The atoms then move, by 6.4 amu^½ Å in mass-weighted distance, and give 0.30 eV to phonons, so the emission peaks at 0.76 eV. Of that relaxation, 0.14 eV is the correction for the cell's size, mostly for the ions' polarisation beyond it. The motion and its forces are only those within the cell. By the forces that set off that motion, the phonons' mean energy is 25 meV, and so the Huang–Rhys factor is 12. That makes the band 0.20 eV wide at half its height in the cold, and 0.31 eV at 300 K. The two states' parabolas cross 0.48 eV up, which is the classical barrier to capture without light. Any error in HSE06's gap passes into these energies. Stiff modes rule the phonons' mean energy, and far softer ones the atoms' motion, so that Huang–Rhys factor can't be trusted. In our tests in GaN, this method's emission peaks were 0.15 to 0.9 eV too low.", "That near the valence-band top, and at so high a charge, (+2/+1) may not lie in the gap at all, given the error of the correction for the cell's size. That near the conduction-band bottom, and at so high a charge, (0/−2) may not lie in the gap at all, given the error of the correction for the cell's size.", "The level (+2/+1) lies inside r²SCAN's own valence band, and would leave the gap if it moved with that edge to HSE06's. The level (0/−2) lies inside r²SCAN's own conduction band, and would leave the gap if it moved with that edge to HSE06's. Only the nearest neighbours are listed, so longer bonds may be left out.", "The remaining notes are on the crystal's structure and ground state.", "Learned potentials relaxed some other structures of this formula and put them higher, and DFT didn't calculate them, so one may still be lower.", "Without spin–orbit coupling, a narrow gap in r²SCAN of a compound of Sb, Te, Hg or Tl can be too wide as well as too narrow."], "on_the_method": {"known_error": "This sort of defect wasn't checked systematically, but donors' levels deeper than 0.1 eV were 0.4 eV from measured ones on average, and anion vacancies' 0.6 eV; formation energies were 0.5 eV off for Schottky and Frenkel pairs, nearly all in halides, and a like calculation of neutral oxygen vacancies was 0.8 eV off."}}, "run_times": {"this_property": ["Our DFT code, r²SCAN single point (4 atoms, 96 k-points): 6 s on 4 vCPUs (AMD EPYC).", "Our DFT code, HSE06 single point with band energies (4 atoms, 245 k-points, bands at 2 k-points): 23 s on 16 vCPUs (AMD EPYC).", "Our DFT code, r²SCAN single point with band energies (4 atoms, 216 k-points, bands at 4 k-points): 6 s on 4 vCPUs (AMD EPYC).", "Our DFT code, r²SCAN DFPT Γ-point phonons, permittivity and Born charges with their ground state (4 atoms, 256 k-points, 864-point k-mesh for the density and further k-points of its own for the field's response): 69 s on 4 vCPUs (AMD EPYC).", "pydefect, finite-size charge corrections, 24 runs: 2 to 3 s each on 4 vCPUs, summing to 52 s.", "Its runs, timed or not, include those on the perfect crystal, and any on an element, but not those behind its hull of competing phases."]}}